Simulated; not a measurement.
{"stack_from_the_bottom_up": "NbSi2(0001) | 4 atomic planes of Ru(0001) | NbSi2(0001)", "subject": "The electrical resistance and the adhesion of a thin crystalline layer between two conductors, as at the floor of a via in a chip's wiring.", "series": ["Conductors on both sides of 4 atomic planes of Ru(0001) (what changes is the conductor, and with it the match of the lattices)", "Liners between two crystals of NbSi2(0001) (what changes is the liner, which is one sheet, a film of about 1 nm, or a few such films)"], "method": {"structure": "Plane-wave PAW r²SCAN in our DFT code, at 0 K, with a smooth cutoff centred on 450 eV and no spin–orbit coupling. The slab has 42 atoms and 20 Å², with vacuum beyond it and a dipole correction. Its crystals share one plane lattice, at which each bulk was relaxed along the normal. Each lead's outer planes keep that bulk's spacing, and the upper ones move as one block. The rest was relaxed with 36 k-points in the plane and 0.2 eV of Gaussian smearing, without spin.", "search": "The learned potentials PET-MAD-XS and PET-MAD proposed forms, in 360 relaxations and short anneals. Those varied each crystal's translation and twin, and the number of each lead's atoms at its face (by whole formula units), which come from or go to its bulk. 2 of 2 independent searches ended within 0.01 J/m² of PET-MAD's lowest. r²SCAN relaxed 3 forms, and the lowest that kept both leads' crystals whole is given, whose start PET-MAD had put 0.24 J/m² over its own. The faces, their terminations and orientation, and the repeat were chosen, and not searched. The interfaces were kept sharp, so mixing and reaction weren't tried.", "resistance": "Landauer transmission at zero bias between two semi-infinite perfect crystals, from plane-wave PAW DFT in our DFT code, in r²SCAN, PBEsol and LAK (the meta-GGA of Lebeda, Aschebrock and Kümmel), all on one structure. The junction's potential comes from a slab of 96 atoms, with about 15 Å or more of each crystal, k-points that span 38 Å or more, a Gaussian smearing of 0.1 eV and no search for lower electronic states. Each crystal's potential comes from a bulk run of its own. The plane waves fade out smoothly around 450 eV in r²SCAN, 360 eV in PBEsol and 570 eV in LAK. The conductance per area, G, is averaged over the electrons' energies at 300 K, with the atoms at rest, and is summed over 244 inequivalent k-points in r²SCAN, on a fixed mesh of 22×22. With G₁ and G₂ the perfect crystals' ballistic conductances, the specific resistance is 1/G − (1/G₁ + 1/G₂)/2, a formula that takes the arriving electrons' directions to be randomised. 1 fΩ m² is 10⁻¹⁵ Ω m².", "adhesion": "The work of adhesion parts two materials. A bare lead is left with a perfect, pure face, for which any atoms come from or go to its bulk, and a film stays on its other side. The stack has the same layers from both ends, so only its upper side was parted. Each half keeps the stack's plane lattice, and was shaken and relaxed by r²SCAN, with no search for reconstructions. The energies are single points with 84 k-points and 0.15 eV of smearing, extrapolated to none, each with a search for lower electronic states, which tries other magnetic orders in r²SCAN only. PBEsol and RPBE use r²SCAN's structures, scaled evenly to their own mean volume of the two leads."}, "checks_and_errors": {"resistance": "This method missed its lab check. On sharp joins of 27 pairs of elemental metals, the main method differed from the resistances measured in cold, mostly sputtered multilayers by a factor of 1.8 on average, with 16 too high, and several off by over threefold. A magnet counted by a quarter of the sum of its two spins' resistances. Without the 4 pairs that mix most in those samples the mean factor was 1.6. Where two pairs' measurements differ by over 75%, it ordered them rightly 83% of the time. Through a layer of h-BN it was many orders of magnitude under the one measurement, whose transferred sheet may not have been in clean contact. We found no usable measurement for a conducting liner, a residue or a compound's join. As a second code, SIESTA with TBtrans repeated 88 of our smaller junctions in PBEsol, on the same structures and by the same formula. Of those, 53 had a liner or residue, and 81 were drawn at random. It gave no result on 2 more. It hadn't finished 2 more. Our DFT code's whole resistance differed from SIESTA's by a median 1.9%, and by at most 17%.", "adhesion": "Works of adhesion missed our lab check, on 12 similar pairs, nearly all with Cu. Clean cells at 0 K differed from the measurements, most of which were made hot, by 99% of their size on average (10 too high).", "our_tests_of_these_stacks": "In 12 stacks, longer leads with refined k-points moved the resistance by under 4%, but by 9% through graphene. In eight, denser k-points moved the work by under 1%. Relaxing 4 Å more of each lead moved the work by up to 3%, and the resistance by up to 4% in six joins and by 5, 9 and 21% through three crystalline films. In 11 such stacks drawn at random, a search of twice the effort from another seed found a form over 0.01 J/m² lower once, by 0.08 J/m². The match matters more: Mo(001) | TiN(001) | Mo(001) had about three times the resistance and twice the adhesion with Mo[100] along TiN[110], atom for atom, as with their cube axes aligned, at 8:9 cells. ", "limits": "The film has no vacancies or grain boundaries, and its atoms are at rest, so it lacks a real film's own resistivity, and its resistance needn't rise with its thickness. A real liner is often amorphous, off its formula or oxidised. A small repeat has no widely spaced misfit dislocations, and fixes the crystals' orientation and strain."}, "layers_in_r²SCAN": {"lower NbSi2": {"crystal": "C40", "surface_cells": 1, "principal_strains_in_the_plane_percent": [-0.8, -0.8], "strain_along_the_normal_percent": 0.3}, "Ru": {"crystal": "hcp", "surface_cells": 3, "principal_strains_in_the_plane_percent": [1.6, 1.6], "height_from_its_lowest_atom_to_its_highest_A": 6.78, "mean_and_largest_distance_of_an_atom_from_its_crystal's_site_A": [0.08, 0.22], "least_angle_between_its_closest_rows_and_those_of_the_crystal_below_deg": 0}, "upper NbSi2": {"crystal": "C40", "surface_cells": 1, "principal_strains_in_the_plane_percent": [-0.8, -0.8], "strain_along_the_normal_percent": 0.3, "least_angle_between_its_closest_rows_and_those_of_the_crystal_below_deg": 0}, "atoms_added_to_the_lower_and_the_upper_lead's_perfect_face": [0, 0]}, "resistance": {"by_method": {"r²SCAN": {"specific_resistance_fOhm_m2": 5.75, "conductance_per_fOhm_m2": 0.1156, "perfect_crystal's_ballistic_conductance_per_fOhm_m2": 0.345, "percent_of_channels_reflected": 66.5, "change_in_the_resistance_on_every_other_k_point_percent": -0.7}, "PBEsol": {"specific_resistance_fOhm_m2": 5.23, "conductance_per_fOhm_m2": 0.1246, "perfect_crystal's_ballistic_conductance_per_fOhm_m2": 0.358, "percent_of_channels_reflected": 65.2, "change_in_the_resistance_on_every_other_k_point_percent": -2.9}, "LAK": {"specific_resistance_fOhm_m2": 6.26, "conductance_per_fOhm_m2": 0.1084, "perfect_crystal's_ballistic_conductance_per_fOhm_m2": 0.338, "percent_of_channels_reflected": 67.9, "change_in_the_resistance_on_every_other_k_point_percent": 1.6}}, "range_across_methods_as_percent_of_their_mean": 17.9, "what_it_adds_to_a_via_of_10_by_10_nm_in_r²SCAN_ohm": 57.5}, "adhesion": {"Ru | upper NbSi2": {"work_of_adhesion_J_m2": {"r²SCAN": 5.01, "PBEsol": 5.27, "RPBE": 4.3}, "work_functions_of_the_parted_faces_in_r²SCAN_eV": {"lower half": 4.9, "upper half": 4.02}}}, "with_copper_for_comparison": {"Cu(111) | 4 atomic planes of Ru(0001) | Cu(111)": {"specific_resistance_fOhm_m2": {"r²SCAN": 1.09, "PBEsol": 1.11, "LAK": 1.06}, "work_of_adhesion_J_m2": {"r²SCAN": 3.29, "PBEsol": 3.53, "RPBE": 2.54}}}, "bonds_and_charges_in_r²SCAN": {"lower NbSi2 | Ru": {"spacing_of_the_two_first_layers_A": 2.11, "their_ranges_of_heights_A": [0.11, 0.3], "pairs_of_the_two_materials": {"Si-Ru": {"shortest_A": 2.37, "within_3.07_A": {"per_nm2": 20.4, "mean_A": 2.45}}, "Nb-Ru": {"shortest_A": 2.67, "within_3.48_A": {"per_nm2": 20.4, "mean_A": 2.88}}}, "atoms_at_the_interface": {"lower NbSi2": {"Si": {"atoms": 2, "mean_bader_charge_e": -0.07}, "Nb": {"atoms": 1, "mean_bader_charge_e": 1.02}}, "Ru": {"Ru": {"atoms": 3, "mean_bader_charge_e": -0.3}}}}, "Ru | upper NbSi2": {"spacing_of_the_two_first_layers_A": 2.11, "their_ranges_of_heights_A": [0.3, 0.11], "pairs_of_the_two_materials": {"Ru-Si": {"shortest_A": 2.37, "within_3.07_A": {"per_nm2": 20.4, "mean_A": 2.45}}, "Ru-Nb": {"shortest_A": 2.67, "within_3.48_A": {"per_nm2": 20.4, "mean_A": 2.88}}}, "atoms_at_the_interface": {"Ru": {"Ru": {"atoms": 3, "mean_bader_charge_e": -0.3}}, "upper NbSi2": {"Nb": {"atoms": 1, "mean_bader_charge_e": 1.02}, "Si": {"atoms": 2, "mean_bader_charge_e": -0.07}}}}, "the leads' deeper relaxed planes": {"lower NbSi2": {"Si": {"atoms": 4, "mean_bader_charge_e": -0.45}, "Nb": {"atoms": 2, "mean_bader_charge_e": 0.9}}, "upper NbSi2": {"Nb": {"atoms": 2, "mean_bader_charge_e": 0.9}, "Si": {"atoms": 4, "mean_bader_charge_e": -0.45}}}, "net_bader_charge_e_per_nm2": {"lower NbSi2": 4.4, "Ru": -8.7, "upper NbSi2": 4.4}}, "structure": {"about": "The relaxed slab. Its first 6 atoms and its next 6 are perfect crystal, which the lower and the upper lead continue.", "cell_A": [[4.7575, 0.0, 0.0], [-2.3788, 4.1202, 0.0], [0.0, 0.0, 42.0]], "atoms_A": [["Si", -1.134, 3.466, 8.7], ["Si", 3.512, 0.655, 8.7], ["Nb", 1.189, 2.06, 8.7], ["Si", 1.245, 0.655, 6.5], ["Si", 1.134, 3.466, 6.5], ["Nb", -1.189, 2.06, 6.5], ["Nb", 0.38, 0.672, 32.603], ["Si", 0.38, 3.483, 32.603], ["Si", 2.759, 1.981, 32.603], ["Nb", -0.809, 2.732, 34.803], ["Si", 3.893, 0.018, 34.803], ["Si", 1.625, 1.327, 34.803], ["Si", -1.114, 3.439, 15.381], ["Si", 3.475, 0.684, 15.373], ["Nb", 1.178, 2.063, 15.274], ["Si", 1.246, 0.643, 13.106], ["Si", 1.135, 3.478, 13.108], ["Nb", -1.186, 2.06, 13.121], ["Si", 2.381, 1.321, 10.906], ["Si", -0.001, 2.803, 10.906], ["Nb", 0.001, 0.003, 10.895], ["Ru", 2.356, 4.106, 17.258], ["Ru", 2.36, 1.332, 17.554], ["Ru", -0.041, 2.723, 17.556], ["Ru", -0.808, 4.114, 19.616], ["Ru", 3.966, 1.362, 19.605], ["Ru", 1.586, 2.743, 19.622], ["Ru", 2.374, 4.108, 21.681], ["Ru", 2.369, 1.375, 21.685], ["Ru", 0.003, 2.735, 21.696], ["Ru", 1.604, 0.025, 23.748], ["Ru", -0.803, 1.407, 23.746], ["Ru", 1.578, 2.761, 24.043], ["Nb", 0.376, 0.679, 26.029], ["Si", 0.341, 3.497, 25.928], ["Si", 2.796, 1.977, 25.919], ["Nb", -0.803, 2.73, 28.18], ["Si", 3.886, 0.01, 28.194], ["Si", 1.64, 1.332, 28.195], ["Nb", 1.568, 2.732, 30.408], ["Si", 3.9, 1.332, 30.396], ["Si", 1.618, 0.011, 30.396]]}, "run_times": ["r²SCAN relaxation of a bulk crystal, in our DFT code (9 atoms): 19 s on 16 vCPUs (Intel Xeon).", "r²SCAN relaxation of a bulk crystal, in our DFT code (2 atoms): 7 s on 8 vCPUs (AMD EPYC).", "r²SCAN relaxation of the bulk crystals on their common plane lattice, in our DFT code (9 atoms): 83 s on 16 vCPUs (Intel Xeon).", "search for the stack's forms with the learned potentials PET-MAD-XS and PET-MAD, 2 runs (42 atoms): 156 to 157 s each on 16 vCPUs (Intel Xeon).", "r²SCAN relaxation of the stack, in our DFT code, 3 runs (42 atoms): 160 to 467 s each on 16 vCPUs (AMD EPYC, Intel Xeon).", "r²SCAN single point, in our DFT code, 3 runs (15 to 42 atoms): 164 to 1,692 s each on 16 vCPUs (AMD EPYC, Intel Xeon).", "r²SCAN relaxation of one of the parted halves, in our DFT code, 2 runs (15 to 27 atoms): 59 to 71 s each on 16 vCPUs (Intel Xeon).", "PBEsol relaxation of a bulk crystal, in our DFT code (9 atoms): 12 s on 16 vCPUs (AMD EPYC).", "PBEsol single point, in our DFT code, 3 runs (15 to 42 atoms): 58 to 550 s each on 16 vCPUs (AMD EPYC, Intel Xeon).", "RPBE relaxation of a bulk crystal, in our DFT code (9 atoms): 26 s on 16 vCPUs (Intel Xeon).", "RPBE single point, in our DFT code, 3 runs (15 to 42 atoms): 113 to 252 s each on 16 vCPUs (AMD EPYC, Intel Xeon).", "r²SCAN transmission in our DFT code (96 atoms): 586 s on 32 vCPUs (Intel Xeon).", "PBEsol transmission in our DFT code (96 atoms): 333 s on 32 vCPUs (Intel Xeon).", "LAK transmission in our DFT code (96 atoms): 320 s on 32 vCPUs (AMD EPYC)."]}